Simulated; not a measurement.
{"title": "Selective deposition: a molecule's loss from a full layer of SiMe₃(NMe₂) [(dimethylamino)trimethylsilane] on bare cubic TaN(100), distorted, by H₂ [hydrogen]", "notation": "A star marks what is bound to the surface. Where an atom or a bond is called the face's, it may be the layer's.", "scope": "Only a few sorts of loss were searched, and “the by-product” is whatever leaves the layer. The co-reactant has to react within the layer. Any that splits elsewhere on the metal and diffuses in is left out. No other isomer of what leaves was searched.", "series": [{"series": "Selective deposition: a molecule's loss from a layer of SiMe₃(NMe₂) [(dimethylamino)trimethylsilane] on each surface, by H₂ [hydrogen]", "what_changes": "the surface"}, {"series": "Selective deposition: a molecule's loss from a layer of each inhibitor on bare cubic TaN(100), distorted, by H₂ [hydrogen]", "what_changes": "the inhibitor"}, {"series": "Selective deposition: a molecule's loss from a layer of SiMe₃(NMe₂) [(dimethylamino)trimethylsilane] on bare cubic TaN(100), distorted, by each co-reactant", "what_changes": "the co-reactant"}], "method": {"slab": "The slab was cut from the bulk crystal, with 3 atomic layers. The lowest is held at the bulk's places. The best arrangements from annealing with the learned potential PET-MAD-S were at most 0.01 eV lower in DFT. It carries a layer of SiC₅H₁₄N from SiMe₃(NMe₂), held by C–Ta and N–Ta bonds (SiMe₃(NMe₂) → SiC₅H₁₄N* + ½ H₂), with 3 in the cell, or 1.9 per nm². Learned potentials proposed that packing, and it's full by our own criterion. For each sort of loss up to three molecules were tried, from the half that the potential finds better held (or the nearest pairs, for a disulfide), and the easiest is given. A weaker one may go sooner, and the last ones later. For this record DFT relaxed all but the 32 held atoms of the slab's 159 (Ta₄₈Si₃C₁₅H₄₂N₅₁), in a periodic cell of 12.41 by 12.41 Å at 90° (1.54 nm²) that is 25 Å high.", "dft": "Plane-wave PAW DFT, with a cutoff of 510 eV (around which the plane waves fade out), a 3×3 mesh of k-points centred on Γ, Gaussian smearing of 0.2 eV and a dipole correction. Each gas is one molecule in a box, at the same cutoff. Structures were converged on r²SCAN+rVV10's own forces, to 0.03 eV/Å unless a doubt says otherwise, by our optimiser, in which a learned potential only chooses the next point. Each energy is then a single point with a search for lower electronic states, magnetic ones included. The values in optB88-vdW, rev-vdW-DF2 and RPBE are such single points on r²SCAN+rVV10's structures, and not those methods' own minima or saddles. RPBE has no dispersion term, so can put a state that dispersion binds, as it does a large adsorbed molecule, far too high.", "search_for_poses": "The bound state is the lowest unreacted one that the searches for reactions met, so only places near the reacting sites were tried.", "search_for_reactions": "The sorts of reaction were chosen by rule, from the molecule's groups and the face's sites. Each was searched with the potential PET-MAD (PET-MAD-S 1.6, learned from r²SCAN without spin), with D3(BJ) added, from many docked starts at a few sites of each kind, by climbing from half-made bonds and by driving them. It would flatten this face, so its forces on the face's atoms were shifted to vanish at DFT's structure. DFT followed the likeliest paths of the likeliest sorts, going by their tops and by how firmly their products are held. A product is its own path's, and a lower one may lie at another site. A saddle has a negative curvature in DFT, and was followed down on both sides. No barrier was searched for between the gas, the bound state and a path's own start. A lower path, or another reaction altogether, may exist.", "warnings": "The optimiser's points go through the program's interface for dynamics, which can warn of a trajectory's energy whenever the search jumps to an unrelated structure. A real change of electronic state at a given structure shows against its single point, and is then listed as a doubt.", "states": "All of these are r²SCAN+rVV10's, unless a key names another method. An atom's number is its place in the cell, and a bonded neighbour is any atom within about 1.3 times the sum of the covalent radii, which at a saddle can be a mere contact. Energies count from the surface before the step, with any arriving gas far away. An imaginary wavenumber is from DFT's curvature along a direction that the optimiser's model gave, so its size is a lower limit. Atoms' moments are Hirshfeld's. Where a molecule has no bound empty level, its LUMO is a state of its box. A d band's centre is taken from 10 eV below the Fermi level to 5 eV above. The dipole is the whole cell's, and is positive where its positive end is on top. Lists of vibrations hold the other atoms still, and so can give a smaller imaginary one. Positions are those of the molecule and the atoms that hold it, with the vacuum along +z."}, "known_errors": ["This method's transition states missed our check against measurements: r²SCAN+rVV10 put 18 of 19, mostly of small molecules on silicon and metals, lower against the gas than experiments do, and was off by 0.38 eV on average (76% of their mean size, or 3.7 decades in a rate at 250 °C), and rev-vdW-DF2 by 0.30 eV (59%). A second check judged r²SCAN+rVV10's mean errors by pass marks that we fixed beforehand. Its measurements are mostly of small molecules, and its desorptions mostly of weakly bound ones, near 200 K. The 55 free-energy barriers to desorption from metals were 22% off, mostly too high, which passes, but is no better than guessing one value for all (rev-vdW-DF2 was 30% off, mostly too low, and misses). Without Au and Ag r²SCAN+rVV10's error is 32%, which would miss. The 31 on bare oxides and graphite were 18% off, which passes (rev-vdW-DF2 was 29% off, and misses). The 20 prefactors of desorption were 1.5 decades off, mostly too high, which only just passes, but is no better than guessing one value for all. The 16 free-energy barriers to a first reaction on metals were 26% off, mostly too low, which misses (rev-vdW-DF2 was 26% off, mostly too low, and misses). The 14 free-energy barriers to a layer's decomposition on metals were 51% off, mostly too high, which misses, and is no better than guessing one value for all (rev-vdW-DF2 was 50% off, and misses). The worst was four times too high, in a perfect layer that left its fragments no free site, and 3 more layers gave no value. The 10 chances that a precursor reacts at a collision were 4.2 decades off, too high in 8, which misses, and is no better than guessing one value for all (rev-vdW-DF2 was 4.0 decades off, too high in 8, and misses). About half of those references are our estimates from the dose that saturates a face, whereas the calculation is for its best site. The 12 chances that H₂ or CH₄ reacts at a collision with a metal were 1.6 decades off, too high in 12, which passes (rev-vdW-DF2 was 1.0 decades off, too high in 10, and passes). The 43 full layers' densities were 27% off, which misses. On metals the outcome was right for 42 of 43 molecules that react on heating, and 18 of 27 that leave whole, which misses. Another 5 of its slowest cases hadn't ended. No rate was checked for a precursor of Mo, Ru or Hf, on a native oxide, or for any precursor on a layer.", "Outside the rates, energies are electronic ones, extrapolated to no smearing, with no zero-point, thermal or entropy terms and no spin–orbit coupling. They hold for this slab and coverage, and the slab's size wasn't varied for this case.", "The layer is one small, perfect patch, and its neighbours' rearranging adds noise to every energy. A molecule beside a gap, a step or an earlier loss may go much sooner. One that has made further bonds to the face or to its neighbours, which this layer leaves out, may go much later.", "These are calculated steps on ideal slabs, and no forecast of whether or where a film grows, even where the methods agree. A rule that we built on such steps called 22 of 50 published cases of selective deposition rightly (44%), where always saying “no selectivity” gets 25.", "The TaN(100) slab isn't in its lowest form. The values here count from the slab as it was prepared, unless they say otherwise. We didn't test whether a state has taken a lower form.", "Our TaN(100) has only three planes, which may be too few. "], "doubts": ["Real cubic TaN has vacancies. This perfect, thin slab distorts, which lifts one top N in four and lowers the energy by about 0.17 eV for each top Ta. That pattern is this cell's, not a measured one, and an adsorbate can change it.", "Some of these results are doubtful; see the notes after them."], "binding": {"value": {"quantity": "adsorption energy, which is negative where it binds. With its sign turned it's the barrier to desorption, if none lies in the way of adsorption", "eV": {"r²SCAN+rVV10": -0.11, "optB88-vdW": -0.04, "rev-vdW-DF2": -0.03, "RPBE": 0.2}, "agreement": "The slab's 3 methods with dispersion agree on the sign, and span 0.08 eV, or 73% of r²SCAN+rVV10's value. RPBE, without dispersion, has the opposite sign to r²SCAN+rVV10."}, "held_by": "no bond or hydrogen bond, going by distances", "shortest_distances_Å": {"its H to the face's Ta": 2.32}, "states": {"the surface alone": {"bonded_neighbours_Å": {"Ta65": "N49 2.12, N81 2.17, N84 2.22, N93 2.22, N96 2.29"}, "bader_charges_e": {"Ta65": 1.79}, "moments_muB": {"cell": 1.32, "Ta65": 0.04}, "work_function_eV": 2.44, "d_band_centres_from_the_fermi_level_eV": {"Ta65": -0.04}, "cell's_moment_by_method_muB": {"r²SCAN+rVV10": 1.3, "rev-vdW-DF2": 0.0, "optB88-vdW": 0.0, "RPBE": 0.7}, "dipole_e_Å": 1.02}, "the free molecule": {"bonded_neighbours_Å": {"H160": "H161 0.74", "H161": "H160 0.74"}, "bader_charges_e": {"H160": 0.0, "H161": 0.0}, "homo_lumo_gap_eV": {"r²SCAN+rVV10": 10.91}}, "the bound molecule": {"bonded_neighbours_Å": {"Ta65": "N49 2.15, N81 2.21, N84 2.23, N93 2.23, N96 2.29", "H160": "H161 0.76", "H161": "H160 0.76"}, "bader_charges_e": {"Ta65": 1.8, "H160": 0.0, "H161": -0.01, "sum over the atoms from the gas": -0.01}, "moments_muB": {"cell": 0.74, "Ta65": 0.0, "H160": 0.0, "H161": 0.0}, "work_function_eV": 2.37, "dipole_e_Å": 1.07}}, "vibrations": {"method": "r²SCAN+rVV10, harmonic, with imaginary wavenumbers written as negative", "moving_atoms": "H2", "zero_point_energy_less_the_reactants_eV": 0.1, "wavenumbers_per_cm": [4107, 877, 355, 275, 256, 184]}, "positions_Å": "N49 17.00 4.82 8.11; Ta65 17.17 4.71 10.25; N81 18.63 6.20 10.98; N84 18.65 3.08 10.59; N93 15.50 6.19 10.39; N96 15.53 3.12 10.37; H160 17.19 4.74 12.58; H161 16.61 4.27 12.45"}, "notes_on_the_binding": ["In optB88-vdW the atoms' moments differ much from r²SCAN+rVV10's in the surface alone and the bound molecule.", "In rev-vdW-DF2 the atoms' moments differ much from r²SCAN+rVV10's in the surface alone and the bound molecule."], "reactions": [{"sort": "the group's replacement by the co-reactant", "equation": "C₅H₁₄NSi* + H₂ → SiMe₃(NMe₂) + H*", "reacting_bonds": {"where_the_path's_search_began": "at a Ta atom bonded to five N, for the first molecule that was tried", "bonds_to_form": ["H161–C98"], "bonds_to_break": ["H160–H161"], "pairs_that_the_search_drew_together": ["H160–Ta72"], "bonds_free_to_break_or_stay": ["C98–Ta71", "N110–Ta67"]}, "outcome": "One saddle was found on the path.", "doubts": ["Some of these results are doubtful; see the notes after them."], "values": [{"quantity": "barrier, from the bound molecule to the highest saddle", "eV": {"r²SCAN+rVV10": 0.53, "optB88-vdW": 0.6, "rev-vdW-DF2": 0.51, "RPBE": 0.61}, "agreement": "The slab's 3 methods with dispersion span 0.09 eV, or 17% of r²SCAN+rVV10's value."}, {"quantity": "energy of the highest saddle, from the reactants apart", "eV": {"r²SCAN+rVV10": 0.41, "optB88-vdW": 0.55, "rev-vdW-DF2": 0.49, "RPBE": 0.81}, "agreement": "The slab's 3 methods with dispersion agree on the sign, and span 0.14 eV, or 34% of r²SCAN+rVV10's value. RPBE, without dispersion, has the same sign as r²SCAN+rVV10."}, {"quantity": "reaction energy with all the products on the surface, from the reactants apart", "eV": {"r²SCAN+rVV10": -0.31, "optB88-vdW": -0.22, "rev-vdW-DF2": -0.22, "RPBE": -0.02}, "agreement": "The slab's 3 methods with dispersion agree on the sign, and span 0.09 eV, or 29% of r²SCAN+rVV10's value."}, {"quantity": "reaction energy with the by-product in the gas, from the reactants apart", "eV": {"r²SCAN+rVV10": 1.01, "optB88-vdW": 0.93, "rev-vdW-DF2": 0.74, "RPBE": -1.51}, "agreement": "The slab's 3 methods with dispersion agree on the sign, and span 0.27 eV, or 27% of r²SCAN+rVV10's value. RPBE, without dispersion, has the opposite sign to r²SCAN+rVV10."}, {"quantity": "desorption energy of the by-product, which includes the surface's relaxation afterwards, with no barrier searched for", "eV": {"r²SCAN+rVV10": 1.31, "optB88-vdW": 1.16, "rev-vdW-DF2": 0.96, "RPBE": -1.48}, "agreement": "The slab's 3 methods with dispersion agree on the sign, and span 0.35 eV, or 27% of r²SCAN+rVV10's value. RPBE, without dispersion, has the opposite sign to r²SCAN+rVV10."}], "notes": ["In optB88-vdW the atoms' moments differ much from r²SCAN+rVV10's in the surface before the step, the saddle, the path's end, the adsorbed complex and the surface after the step.", "In rev-vdW-DF2 the atoms' moments differ much from r²SCAN+rVV10's in the surface before the step, the saddle, the path's end, the adsorbed complex and the surface after the step.", "In RPBE the atoms' moments differ much from r²SCAN+rVV10's in the saddle and the path's end."], "states": [{"state": "the path's start", "is": "a minimum", "energy_eV": -0.03, "lengths_Å": {"H161–C98": 2.41, "H160–H161": 0.78, "H160–Ta72": 2.06, "C98–Ta71": 2.26, "N110–Ta67": 2.41}, "other_bonds_since_the_reactants": "Ta72–H161 formed"}, {"state": "the saddle", "is": "a saddle", "energy_eV": 0.41, "lengths_Å": {"H161–C98": 1.5, "H160–H161": 1.02, "H160–Ta72": 1.89, "C98–Ta71": 2.4, "N110–Ta67": 2.44}, "angles_deg": {"H160–H161–C98": 152, "Ta71–C98–H161": 69}, "imaginary_wavenumber_per_cm": 1068, "bonded_neighbours_Å": {"Ta67": "N83 2.11, N82 2.16, N94 2.21, N51 2.23, N95 2.34, N110 2.44", "Ta71": "N87 2.22, N83 2.23, N82 2.24, N55 2.25, N86 2.33, C98 2.40", "Ta72": "H160 1.89, H161 2.24, N83 2.17, N87 2.21, N84 2.25, N56 2.25, N88 2.35", "C98": "H99 1.09, H100 1.10, Si97 1.84, Ta71 2.40", "N110": "C111 1.47, C109 1.48, Si97 1.82, Ta67 2.44", "H160": "Ta72 1.89", "H161": "Ta72 2.24"}, "bader_charges_e": {"Ta67": 2.04, "Ta71": 1.86, "Ta72": 1.86, "C98": -1.2, "N110": -1.45, "H160": -0.4, "H161": 0.23}, "moments_muB": {"cell": 0.18, "Ta67": 0.01, "Ta71": 0.0, "Ta72": 0.0, "C98": 0.0, "N110": 0.0, "H160": 0.0, "H161": 0.0}, "work_function_eV": 2.37, "dipole_e_Å": 1.07}, {"state": "the path's end", "is": "a minimum", "energy_eV": -0.31, "lengths_Å": {"H161–C98": 1.1, "H160–H161": 1.95, "H160–Ta72": 1.8, "C98–Ta71": 2.84, "N110–Ta67": 2.49}, "bonded_neighbours_Å": {"Ta67": "N83 2.13, N82 2.17, N51 2.22, N94 2.24, N95 2.31, N110 2.49", "Ta71": "N55 2.14, N83 2.21, N87 2.22, N82 2.22, N86 2.31", "Ta72": "H160 1.80, N83 2.17, N84 2.23, N87 2.23, N88 2.28, N56 2.30", "C98": "H99 1.09, H100 1.10, H161 1.10, Si97 1.86", "N110": "C111 1.48, C109 1.48, Si97 1.81, Ta67 2.49", "H160": "Ta72 1.80", "H161": "C98 1.10"}, "bader_charges_e": {"Ta67": 2.0, "Ta71": 1.83, "Ta72": 1.98, "C98": -0.83, "N110": -1.46, "H160": -0.51, "H161": 0.05}, "moments_muB": {"cell": 0.57, "Ta67": 0.01, "Ta71": 0.02, "Ta72": 0.0, "C98": 0.0, "N110": 0.0, "H160": 0.0, "H161": 0.0}, "work_function_eV": 2.29, "dipole_e_Å": 1.15}, {"state": "the surface after the step", "is": "a minimum", "lengths_Å": {"H160–Ta72": 1.79}, "bonded_neighbours_Å": {"Ta67": "N51 2.10, N83 2.11, N82 2.19, N94 2.23, N95 2.25", "Ta71": "N55 2.10, N83 2.16, N82 2.19, N87 2.23, N86 2.30", "Ta72": "H160 1.79, N83 2.18, N87 2.21, N84 2.22, N88 2.30, N56 2.33", "H160": "Ta72 1.79"}, "bader_charges_e": {"Ta67": 1.92, "Ta71": 1.85, "Ta72": 1.97, "H160": -0.5}, "moments_muB": {"cell": -0.38, "Ta67": 0.04, "Ta71": 0.05, "Ta72": 0.0, "H160": 0.0}, "work_function_eV": 2.79, "cell's_moment_by_method_muB": {"r²SCAN+rVV10": 0.4, "rev-vdW-DF2": 0.0, "optB88-vdW": 0.0, "RPBE": 0.1}, "dipole_e_Å": 0.75}, {"state": "the leaving gas", "is": "a molecule of SiC₅H₁₅N", "lengths_Å": {"H161–C98": 1.09}, "bonded_neighbours_Å": {"C98": "H161 1.09, H100 1.09, H99 1.09, Si97 1.87", "N110": "C111 1.45, C109 1.45, Si97 1.73", "H161": "C98 1.09"}, "bader_charges_e": {"C98": -0.73, "N110": -1.51, "H161": 0.0}, "homo_lumo_gap_eV": {"r²SCAN+rVV10": 4.76}}], "vibrations_at_its_top": {"method": "r²SCAN+rVV10, harmonic, with imaginary wavenumbers written as negative", "moving_atoms": "C5H16NSi", "zero_point_energy_less_the_reactants_eV": 0.09, "wavenumbers_per_cm": [3176, 3121, 3102, 3095, 3083, 3075, 3068, 3042, 3018, 3010, 2992, 2964, 2949, 2942, 1635, 1516, 1502, 1475, 1463, 1452, 1447, 1438, 1429, 1412, 1404, 1383, 1370, 1269, 1258, 1251, 1186, 1173, 1133, 1092, 1089, 1046, 955, 921, 876, 852, 794, 758, 734, 730, 682, 678, 656, 599, 528, 469, 414, 398, 372, 346, 329, 318, 278, 263, 243, 215, 205, 181, 166, 156, 141, 107, 83, 63, -1072]}, "positions_Å": {"the saddle": "N51 4.64 11.04 8.10; N55 7.77 10.67 8.10; N56 7.74 14.11 8.06; Ta67 4.75 10.75 10.31; Ta71 7.68 10.96 10.33; Ta72 7.68 13.81 10.29; N82 6.28 9.23 10.50; N83 6.01 12.43 10.52; N84 6.22 15.50 10.56; N86 9.30 9.29 10.33; N87 9.38 12.40 10.32; N88 9.29 15.51 10.34; N94 3.11 9.28 10.34; N95 3.08 12.39 10.34; Si97 5.97 11.41 13.61; C98 7.55 11.12 12.72; H99 8.41 11.28 13.39; H100 7.57 10.04 12.52; C101 5.39 13.18 13.76; H102 6.21 13.80 14.13; H103 4.56 13.26 14.47; H104 5.07 13.61 12.81; C105 6.07 10.76 15.37; H106 6.72 11.43 15.94; H107 6.50 9.76 15.43; H108 5.10 10.75 15.88; C109 4.89 9.02 13.09; N110 4.71 10.44 12.72; C111 3.37 10.85 13.19; H112 5.91 8.69 12.93; H113 4.21 8.39 12.49; H114 4.61 8.84 14.13; H115 3.27 10.72 14.27; H116 2.61 10.23 12.70; H117 3.20 11.89 12.93; H160 7.74 13.49 12.16; H161 7.66 12.48 12.09", "the surface after the step": "N51 4.63 11.03 8.12; N55 7.79 10.68 8.13; N56 7.72 14.11 8.05; Ta67 4.74 10.83 10.21; Ta71 7.65 10.91 10.22; Ta72 7.68 13.86 10.37; N82 6.24 9.28 10.61; N83 6.12 12.37 10.66; N84 6.22 15.52 10.54; N86 9.28 9.29 10.34; N87 9.32 12.37 10.35; N88 9.28 15.51 10.34; N94 3.14 9.29 10.35; N95 3.11 12.38 10.35; H160 7.73 13.78 12.16"}, "notes_on_the_results": {"doubts": ["The single point of the surface before the step, whose energy is the one used, lies 0.05 eV below the run that made its structure, so the two are probably in different electronic states.", "The single point of the path's start has a force of 0.17 eV/Å, where the run that made its structure had 0.02. That run had no spin, and the single point has moments.", "The single point of the saddle has a force of 0.16 eV/Å, where the run that made its structure had 0.02. That run had no spin, and the single point has moments.", "The single point of the path's end, whose energy is the one used, lies 0.05 eV below the run that made its structure, so the two are probably in different electronic states.", "The single point of the adsorbed complex, whose energy is the one used, lies 0.05 eV below the run that made its structure, so the two are probably in different electronic states.", "The single point of the surface after the step, whose energy is the one used, lies 0.06 eV below the run that made its structure, so the two are probably in different electronic states."]}}], "rates": {"about": "Rates are by transition-state theory, from each named method's energies on r²SCAN+rVV10's structures, with a value for each temperature. The spread is the range of the methods' logarithms. rev-vdW-DF2 and optB88-vdW are close kin, so their agreement shows little. Gases are ideal, with their translation, rigid rotation, symmetry number and spin. Calculated vibrations are r²SCAN+rVV10's harmonic ones, of the whole molecule and of the surface's light atoms that it engages. A small imaginary one counts as real, and any under 50 cm⁻¹ is raised to that. Every site is taken to cover 0.2 nm², to match the calculated one, to ignore its neighbours and to trap each molecule that strikes it while it's empty. Desorption follows from that by detailed balance. “At once” marks a constant over kT/h, about 10¹³ s⁻¹, where this theory fails and no spread is given. A reaction's rate is how fast an unreacted site is converted for good, if that were its only reaction. A layer's group that leaves as a molecule counts as lost only once it's in the gas. The rate includes the wait for a molecule, so it can't exceed the collisions, and methods that all reach that limit may still differ on the barrier. Tunnelling, other conformers and a weakly bound molecule's free gliding are left out, so the spread isn't the whole error. These are single steps on an ideal face, and not rates of growth.", "celsius": [150, 250, 350, 450], "gas_pressure_Pa": 10, "log10_collisions_with_a_site_per_second": [5.3, 5.2, 5.2, 5.1], "the_whole_molecule": {"vibrations": "calculated", "entropy_of_adsorption_J_per_mol_K_at_250_C_and_1_bar": -99, "desorption": {"log10_rate_constant_per_second": {"r²SCAN+rVV10": ["at once", "at once", "at once", "at once"], "rev-vdW-DF2": ["at once", "at once", "at once", "at once"], "optB88-vdW": ["at once", "at once", "at once", "at once"]}}, "log10_share_of_sites_taken_if_it_did_not_react": {"r²SCAN+rVV10": [-8.7, -8.8, -8.9, -8.9], "rev-vdW-DF2": [-9.8, -9.7, -9.6, -9.5], "optB88-vdW": [-9.5, -9.5, -9.4, -9.4], "spread": [1.1, 0.9, 0.7, 0.6]}}, "reactions": [{"equation": "C₅H₁₄NSi* + H₂ → SiMe₃(NMe₂) + H*", "vibrations": "calculated", "over_its_transition_state_from_the_bound_molecule": {"log10_prefactor_per_second_at_250_C": 11.5, "arrhenius_activation_energy_eV_at_250_C": {"r²SCAN+rVV10": 0.46, "rev-vdW-DF2": 0.45, "optB88-vdW": 0.53}, "log10_rate_constant_per_second": {"r²SCAN+rVV10": [6.0, 7.1, 7.8, 8.3], "rev-vdW-DF2": [6.2, 7.2, 7.9, 8.4], "optB88-vdW": [5.2, 6.4, 7.2, 7.8], "spread": [1.0, 0.8, 0.7, 0.6]}}, "log10_reverse_rate_constant_per_second": {"r²SCAN+rVV10": [5.2, 6.6, 7.5, 8.2], "rev-vdW-DF2": [5.4, 6.7, 7.6, 8.2], "optB88-vdW": [4.5, 6.0, 7.0, 7.7], "spread": [0.9, 0.7, 0.6, 0.5]}, "desorption_of_its_by_product": {"log10_prefactor_per_second_at_250_C": 20.3, "arrhenius_activation_energy_eV_at_250_C": {"r²SCAN+rVV10": 1.2, "rev-vdW-DF2": 0.85, "optB88-vdW": 1.04}, "log10_rate_constant_per_second": {"r²SCAN+rVV10": [6.0, 8.8, 10.6, 11.9], "rev-vdW-DF2": [10.2, 12.2, "at once", "at once"], "optB88-vdW": [7.9, 10.3, 11.9, 13.0], "spread": [4.2, 3.4, null, null]}}, "log10_chance_that_a_colliding_molecule_reacts_before_it_leaves": {"r²SCAN+rVV10": [-8.0, -6.9, -6.2, -5.7], "rev-vdW-DF2": [-8.8, -7.7, -6.8, -6.2], "optB88-vdW": [-9.6, -8.3, -7.4, -6.7], "spread": [1.6, 1.4, 1.2, 1.0]}, "log10_rate_per_site_per_second": {"r²SCAN+rVV10": [-2.7, -1.7, -1.0, -0.6], "rev-vdW-DF2": [-3.6, -2.4, -1.7, -1.1], "optB88-vdW": [-4.3, -3.1, -2.2, -1.5], "spread": [1.6, 1.4, 1.2, 0.9]}}]}, "notes_on_the_results": {"doubts": ["The layer is crowded, in that its weakest molecule gains 0.5 eV less than a lone one in r²SCAN+rVV10. Any one molecule's loss can relieve that, so a fast loss may only thin the layer.", "The single point of the surface alone, whose energy is the one used, lies 0.05 eV below the run that made its structure, so the two are probably in different electronic states.", "The single point of the bound molecule, whose energy is the one used, lies 0.05 eV below the run that made its structure, so the two are probably in different electronic states."]}, "run_times": ["r²SCAN+rVV10 relaxation, with the learned potential PET-MAD choosing the steps, 5 runs (139 to 161 atoms): 1,002 to 3,457 s each on 16 vCPUs (Intel Xeon).", "r²SCAN+rVV10 single point, with a search for lower electronic states, 8 runs (139 to 161 atoms): 3,339 to 8,783 s each on 32 vCPUs (AMD EPYC, Intel Xeon).", "r²SCAN+rVV10 relaxation of a molecule in the DFT code, with the learned potential PET-MAD choosing the steps, 2 runs (2 to 22 atoms): 15 to 44 s each on 8 vCPUs (AMD EPYC).", "r²SCAN+rVV10 single point of a molecule in the DFT code, with a search for lower electronic states, 2 runs (2 to 22 atoms): 15 to 34 s each on 8 vCPUs (AMD EPYC).", "search for the step's paths with the learned potential PET-MAD and D3(BJ) (161 atoms): 1,467 s on 32 vCPUs (AMD EPYC).", "r²SCAN+rVV10 search for saddles and their ends in the DFT code, with the learned potential PET-MAD choosing the steps (161 atoms): 20,128 s on 16 vCPUs (Intel Xeon).", "anneals by molecular dynamics, and relaxations with a learned potential, and not DFT (139 atoms): 52 s on one shared H100.", "rev-vdW-DF2 single point of a molecule in the DFT code, with a search for lower electronic states, 2 runs (2 to 22 atoms): 9 to 25 s each on 8 vCPUs (AMD EPYC).", "optB88-vdW single point of a molecule in the DFT code, with a search for lower electronic states, 2 runs (2 to 22 atoms): 10 to 22 s each on 8 vCPUs (AMD EPYC).", "RPBE single point of a molecule in the DFT code, with a search for lower electronic states, 2 runs (2 to 22 atoms): 5 to 14 s each on 8 vCPUs (AMD EPYC).", "rev-vdW-DF2 single point, with a search for lower electronic states (159 atoms): 719 s on 32 vCPUs (Intel Xeon).", "optB88-vdW single point, with a search for lower electronic states (159 atoms): 464 s on 32 vCPUs (AMD EPYC).", "RPBE single point, with a search for lower electronic states (159 atoms): 1,269 s on 32 vCPUs (AMD EPYC).", "rev-vdW-DF2 single points on 4 structures in the DFT code, with a search for lower electronic states (161 atoms): 2,493 s on 32 vCPUs (Intel Xeon).", "optB88-vdW single points on 4 structures in the DFT code, with a search for lower electronic states (161 atoms): 1,909 s on 32 vCPUs (AMD EPYC).", "RPBE single points on 4 structures in the DFT code, with a search for lower electronic states (161 atoms): 8,846 s on 32 vCPUs (AMD EPYC).", "r²SCAN+rVV10 force constants by finite differences in the DFT code, 8 runs (139 to 161 atoms): 666 to 23,283 s each on 16 vCPUs (AMD EPYC, Intel Xeon).", "r²SCAN+rVV10 force constants by finite differences in the DFT code, 2 runs (2 to 22 atoms): 29 to 976 s each on 8 vCPUs (AMD EPYC)."]}